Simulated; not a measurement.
{"formula": "Ni7Sn2GeAs2", "space_group": "I4/mmm", "property": "Mössbauer parameters", "of": {"nucleus": "119Sn"}, "method": {"name": "r²SCAN", "program": "dft", "known_error": "In our tests its isomer shifts missed 27 measured ones by 0.12 mm/s on average, and its splittings were typically a quarter off, and too large for tin(II)."}, "notes": ["The parameters are for atoms at rest. Velocities are for the γ ray of 23.87 keV. The splitting has the sign of eQVzz, for the excited level's tabulated quadrupole moment Q of −132 mb (Stone, IAEA, INDC(NDS)-0833, 2021).", "The isomer shift is against CaSnO₃ or SnO₂, from the density at the nucleus by a straight line that is fitted to the measured shifts of 27 sites. How well it ranks similar crystals hasn't been tested.", "Spin–orbit coupling is left out, which can move the gradients at and beside Sn. In our tests it moved some heavy elements' by next to nothing, and Bi's in Bi₂Se₃ by over half."], "values": {"sites": {"Sn": {"isomer_shift_mm_per_s": 2.1, "quadrupole_splitting_mm_per_s": -0.56, "Vzz_1e21_V_per_m2": 6.76, "asymmetry": 0, "Vzz_axis": "along c (towards a neighbouring Ni)"}}}, "structure": {"cell": {"a": 3.547, "c": 28.792}, "sites": [["Ni", "2a", 0, 0, 0], ["Ni", "4e", 0, 0, 0.1922], ["Ni", "8g", 0, 0.5, 0.0615], ["Sn", "4e", 0, 0, 0.2873], ["Ge", "2b", 0, 0, 0.5], ["As", "4e", 0, 0, 0.1127]], "relaxed_in": "r²SCAN", "starting_structure": "a calculated one from the Alexandria database"}, "ground_state": {"method": "r²SCAN", "program": "dft", "energy_above_hull_meV_per_atom": 70, "magnetic_order": "none"}, "notes_on_the_results": {"notes": ["By Löwdin's projections, Sn's valence shell holds 1.57 s and 2.63 p electrons, of which the p orbital along the axis of Vzz holds 0.84 electrons, and the two across it 0.90 each on average. These counts move charge from anions to cations, so they compare only between sites with like neighbours, and to about 0.03 electron. In our tests an imbalance of under 0.2 electron followed the gradient poorly. In a few test crystals an s electron was worth about +3.6 mm/s of shift, and a p electron −0.4."]}, "run_times": {"this_property": ["r²SCAN single point with electric field gradients (12 atoms, 1,323 k-points): 19 s on 16 vCPUs (Intel Xeon).", "r²SCAN single point with electric field gradients (12 atoms, 484 k-points): 44 s on 4 vCPUs (Intel Xeon).", "r²SCAN single point (12 atoms, 484 k-points): 50 s on 4 vCPUs (Intel Xeon).", "Together these used 11 vCPU-minutes."]}}